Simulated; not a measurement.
{"material": "amorphous Si₆₄Sc₂₇Sr₉ oxynitride with 32% N", "family": "silicate, aluminate and oxynitride glasses", "design": {"Al": 0, "Mg": 0, "Sr": 9, "La": 0, "Y": 0, "Sc": 27, "Ta": 0, "Ti": 0, "nitrogen": 32}, "nominal_atomic_percent": {"Si": 25.3, "Sc": 10.67, "Sr": 3.56, "O": 41.12, "N": 19.35}, "method": "A learned potential (a NEP fitted to r²SCAN) cooled 16 melts of about 400 atoms from 3990 K at 7 K/ps in LAMMPS. Anions were kept from pairing in the melts, and any percentage of N in the name is of the anions. The densities and neighbours are the potential's, at 300 K, over the 16 that stayed amorphous. The mean coordination counts the anions around a cation, which lie within 2.75 Å of Sc, 2.1 Å of Si and 3.3 Å of Sr, or 0.1 Å more for nitrogen. The neighbours are counted in the same way. The rest are means over small cells, which the potential quenched faster. r²SCAN in the DFT code relaxed the atoms without spin, in a cell whose volume the potential had set, and HSE06 was run on the result. A gap lies between a cell's highest filled and lowest empty levels at Γ, so tail and defect states count. The formation energy is from the elements' crystals and O₂ and N₂ molecules, with no correction. The quench is many orders of magnitude faster than any real melt's, and the glass has no hydrogen or pores, so a deposited film may be denser or lighter. This composition may crystallise, unmix or lose nitrogen when it is really melted.", "check_against_measurements": {"summary": "This method's density was compared with 56 measurements on bulk silicate, aluminate and oxynitride glasses, of which 23 were new after the potential's last refit. It was 4% low on average and 11% low at worst, in the only glass with Ta, and a change between two glasses was off by 3.7% (root mean square). Only one glass had Ti, and every one with nitrogen also had Mg, Sr, Sc, Y or La. The number density is the same quantity over the known mean mass, so it has the same errors. No deposited film was compared, and nor was any gap, formation energy or coordination number.", "properties": {"density": {"bar": "met", "least_change_taken_as_resolved": "8%"}, "number density": {"bar": "met", "least_change_taken_as_resolved": "8%"}}}, "density_g_per_cm3": {"mean": 3.117, "standard_error": 0.011}, "atoms_per_nm3": {"mean": 77.217, "standard_error": 0.272}, "mean_coordination": {"mean": 4.728, "standard_error": 0.011}, "formation_energy_ev_per_atom": {"mean": -2.513, "standard_error": 0.013}, "r2scan_gap_ev": {"mean": 3.341, "standard_error": 0.12}, "hse06_gap_ev": {"mean": 4.414, "standard_error": 0.128}, "each_glass_density_g_per_cm3": [3.09, 3.127, 3.105, 3.077, 3.188, 3.131, 3.101, 3.108, 3.109, 3.079, 3.141, 3.026, 3.158, 3.134, 3.204, 3.088], "neighbours": {"Sc": {"O": {"number": 3.968, "distance_angstrom": 2.161}, "N": {"number": 1.574, "distance_angstrom": 2.254}}, "Si": {"O": {"number": 2.257, "distance_angstrom": 1.65}, "N": {"number": 1.748, "distance_angstrom": 1.723}}, "Sr": {"O": {"number": 5.683, "distance_angstrom": 2.714}, "N": {"number": 1.749, "distance_angstrom": 2.872}}}, "small_cells": {"asked": 6, "relaxed": 6, "with_hse06": 6, "whose_relaxation_ended_early": 0, "with_crystalline_order": 0}, "run_times": ["a learned potential's quench at 7 K/ps in LAMMPS, 4 melts to a run, 4 runs (399 to 400 atoms): 4,029 to 4,120 s each on 4 vCPUs (AMD EPYC).", "a learned potential's quench of 6 small cells in LAMMPS (81 atoms): 206 s on 4 vCPUs (AMD EPYC).", "r²SCAN relaxation, 6 runs (78 to 81 atoms): 35 to 63 s each on 16 vCPUs (Intel Xeon).", "r²SCAN single point, 6 runs (78 to 81 atoms): 7 to 12 s each on 16 vCPUs (Intel Xeon).", "HSE06 single point, 6 runs (78 to 81 atoms): 19 to 36 s each on 16 vCPUs (Intel Xeon)."]}